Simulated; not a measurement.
{"formula": "NaH", "space_group": "Fm-3m", "property": "band gap under pressure", "method": {"name": "r²SCAN, from cells of slightly less and more volume with the shape and atoms relaxed, at 0 K", "program": "dft", "known_error": "In our tests of r²SCAN on nine mostly stiff crystals without moments, the gap's dE/d ln V was on average 1.0 eV from the measured one and its dE/dP 7 meV per GPa, though a soft crystal's error per GPa can be many times that."}, "notes": ["The remaining notes are on the crystal's structure and ground state.", "The gap in r²SCAN is typically 20 to 30% too narrow, by our tests."], "caution": "The crystal's structure or ground state is in some doubt; see the notes after the results.", "values": {"gap_slope_with_pressure_meV_per_GPa": 74.0, "gap_slope_with_log_volume_eV": -1.8, "least_direct_gap_slope_with_log_volume_eV": -2.28, "hydrostatic_bulk_modulus_GPa": 24.4}, "measured": ["The measured bulk modulus is 19.4 ± 2 GPa, at room temperature, by high-pressure X-ray diffraction (Duclos et al., Physical Review B, 1987).", "A bulk modulus that is fitted to volumes under pressure depends on how fast the fit lets it rise with pressure, and can be off by several per cent. At room temperature it also tends to lie below its value at 0 K.", "Measured: bulk modulus 19 GPa (NaCl)."], "structure": {"cell": {"a": 4.796}, "sites": [["Na", "4a", 0, 0, 0], ["H", "4b", 0.5, 0.5, 0.5]], "relaxed_in": "r²SCAN", "starting_structure": "a measured one from the Crystallography Open Database"}, "ground_state": {"method": "r²SCAN", "program": "dft", "energy_above_hull_meV_per_atom": 0, "band_gap_eV": 4.4, "magnetic_order": "none"}, "notes_on_the_results": {"notes": ["With 2% less and more volume (steps of 0.02 in ln V), and the shape and atoms relaxed, the pressure changes by +0.51 and −0.47 GPa, which is a bulk modulus of 24.4 GPa.", "The r²SCAN gap changes by +36 meV when squeezed and by −36 meV when stretched, so dE/d ln V is −1.80 eV and dE/dP is 74.0 meV per GPa.", "The least direct gap changes by +46 meV when squeezed and by −45 meV when stretched, so its dE/d ln V is −2.28 eV and its dE/dP is 93.4 meV per GPa.", "The remaining notes are on the crystal's structure and ground state.", "Its volume ends 5% smaller than in the measured structure from which it began, which is beyond the usual error."]}, "run_times": {"this_property": ["r²SCAN relaxation in a fixed cell, 3 runs (2 atoms, 11×11×11 k-mesh, 1 step): 6 s each on 4 vCPUs (AMD EPYC), summing to 18 s.", "r²SCAN single point with band energies, 3 runs (2 atoms, 7×7×7 k-mesh, bands at 49 k-points): 4 to 5 s each on 4 vCPUs (AMD EPYC), summing to 13 s.", "Together these used 2.1 vCPU-minutes."]}}